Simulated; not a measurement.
{"formula": "Mn3Sn", "space_group": "P6_3/mmc", "property": "the elastic constants, and the bulk, shear and Young's moduli", "method": {"name": "small strains, starting from the crystal as relaxed in optB88-vdW", "program": "VASP 6.6.1", "run_in": "optB88-vdW", "as_run": ["VASP strained the relaxed crystal, in optB88-vdW."], "in_general": "The cell is strained slightly along each independent direction, its atoms are relaxed, and the elastic constants are read from the stresses, in the ground state's own method and magnetic order. The moduli are Hill's means for a dense polycrystal at 0 K. They say how a perfect crystal gives at first, and nothing of when it yields or breaks. Our DFT code, VASP or ABINIT gives the forces and stresses, and our own scripts fit the constants to them. Outside our DFT code they also relax the atoms, and they correct VASP's stress for its cutoff.", "caveats": ["Real crystals have a little extra Mn on the Sn sites. This is the ideal Mn₃Sn."]}, "notes": ["VASP strained the relaxed crystal, in optB88-vdW."], "structure": {"cell": {"a": 5.483, "c": 4.367}, "sites": [["Mn", "6h", 0.8461, 0.6922, 0.25], ["Sn", "2c", "1/3", "2/3", 0.25]], "relaxed_in": "optB88-vdW", "starting_structure": "a measured one from the Crystallography Open Database"}, "values": {"bulk_modulus_in_GPa": 114, "shear_modulus_in_GPa": 50, "Young's_modulus_in_GPa": 130}, "notes_on_the_results": {"notes": ["Elastic constants in GPa (atoms relaxed under strains of about 2%, x along a and y in the plane of a and b, averaged over magnetic domains): C₁₁ = 206, C₁₂ = 83.2, C₁₃ = 57.5, C₃₃ = 218, C₄₄ = 31.0.", "A polycrystal, by Hill's mean: bulk modulus 114 GPa, shear modulus 49.7 GPa, Young's modulus 130 GPa, Poisson's ratio 0.31."]}, "run_times": {"this_calculation": ["The learned potential PET-OMat, finite-difference Hessian to precondition DFT's relaxation, 7 runs (16 atoms): 10 to 13 s each on 4 vCPUs (Intel Xeon), summing to 82 s.", "VASP, optB88-vdW relaxation in a fixed cell for the elastic constants, 7 runs (16 atoms, 858 k-points, spin-polarised): from 47 min (3 steps) to 3.9 h (5 steps) on 32 vCPUs, summing to 19 h.", "Together these used 612 vCPU-hours."]}}